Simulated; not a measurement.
{"formula": "ZrMnNi6", "space_group": "P4/mmm", "property": "relaxed structure and formation energy", "method": {"name": "r²SCAN", "program": "dft", "known_error": "On magnetic metals in our tests, it missed measured formation enthalpies by 0.08 eV per atom and volumes by 2% on average. Its competing phases and elements may have used any of our builds. Put on one zero, their energies agreed within 0.13 meV per atom in nine of ten, but about one magnetic run in fifty ended in another state."}, "notes": ["A learned potential took the relaxation's first steps, and DFT finished it. No distortion of lower symmetry was looked for, except any that an order of spins or orbitals brings, so the crystal may be unstable against one.", "The hull is built from a list of measured and predicted phases of these elements, in the same method. Most of those were relaxed by a learned potential and then loosely by DFT, which in a few left the potential's cell as it was.", "In our tests the cohesive energies of 22 transition metals missed by 0.4 eV per atom on average, and a compound carries its elements' errors in proportion.", "The states at the Fermi level are averaged over about 0.1 eV.", "A label such as Ni1 counts that element's sites, in the structure's order.", "Our list of phases has no other structure of this formula, so none was compared.", "r²SCAN can give a metal moments that are too large, or that the real one lacks, and can choose the wrong order."], "structure": {"cell": {"a": 3.654, "c": 7.232}, "sites": [["Zr", "1a", 0, 0, 0], ["Mn", "1b", 0, 0, 0.5], ["Ni", "1c", 0.5, 0.5, 0], ["Ni", "1d", 0.5, 0.5, 0.5], ["Ni", "4i", 0, 0.5, 0.2622]], "relaxed_in": "r²SCAN", "before_relaxation": {"source": "a guess, made by putting other elements into a known structure and scaling its cell", "space_group": "P4/mmm", "cell": {"a": 3.649, "c": 7.292}, "sites": [["Zr", "1a", 0, 0, 0], ["Mn", "1b", 0, 0, 0.5], ["Ni", "1c", 0.5, 0.5, 0], ["Ni", "1d", 0.5, 0.5, 0.5], ["Ni", "4i", 0, 0.5, 0.2539]]}}, "values": {"formation_energy_eV_per_atom": -0.276, "energy_above_hull_meV_per_atom": 46, "cohesive_energy_eV_per_atom": 4.88, "band_gap_eV": 0.0, "states_at_fermi_level_per_eV_per_atom": 0.54, "unenhanced_sommerfeld_coefficient_mJ_per_K2_per_mol_of_atoms": 1.26, "density_g_per_cm3": 8.57, "volume_Å3_per_atom": 12.07, "magnetic_order": "ferromagnetic", "kind_of_order_is_decided_in_this_method": true, "net_moment_μB_per_formula_unit": 5.85, "dimensions_of_bonding": 3, "is_polar": false, "nearest_neighbours_Å": {"Mn–Ni": 2.51, "Ni–Ni": 2.51, "Zr–Ni": 2.58}, "neighbours": {"Zr": "12 Ni (4 at 2.58 and 8 at 2.63 Å) [cuboctahedron]", "Mn": "12 Ni (8 at 2.51 and 4 at 2.58 Å) [cuboctahedron]", "Ni1": "4 Zr at 2.58 Å and 8 Ni at 2.63 Å [cuboctahedron]", "Ni2": "8 Ni at 2.51 Å and 4 Mn at 2.58 Å [cuboctahedron]", "Ni3": "2 Mn at 2.51 Å, 8 Ni (2 at 2.51, 4 at 2.58 and 2 at 2.63 Å) and 2 Zr at 2.63 Å [cuboctahedron]"}, "shortest_distances_of_other_pairs_Å": {"Zr–Mn": 3.62, "Zr–Zr": 3.65, "Mn–Mn": 3.65}, "lowest_mixture_of_other_formulas": [{"formula": "MnNi3", "space_group": "Pm-3m", "share_of_atoms": 0.5, "formation_energy_eV_per_atom": -0.203, "structure_is_from": "the Materials Project"}, {"formula": "ZrNi3", "space_group": "P6_3/mmc", "share_of_atoms": 0.5, "formation_energy_eV_per_atom": -0.441, "structure_is_from": "the Materials Project"}], "energy_above_that_mixture_meV_per_atom": 46}, "notes_on_the_results": {"notes": ["The formation energy is relative to ω-Zr (lower in r²SCAN than its usual form), antiferromagnetic δ-Mn (lower in r²SCAN than its usual form) and ferromagnetic fcc Ni."]}, "run_times": {"relaxation_and_ground_state": ["The learned potential PET-OMat, first guess at the structure, which DFT may not use (8 atoms): 8 s on 4 vCPUs (AMD EPYC).", "r²SCAN single point, 8 runs (spin-polarised): from 8 s (8 atoms, 100 k-points) to 47 s (16 atoms, 256 k-points, light settings) on 4 vCPUs (AMD EPYC), summing to 3.8 min.", "r²SCAN single point, 5 runs (spin-polarised): from 19 s (16 atoms, 256 k-points, light settings) to 56 s (32 atoms, 242 k-points) on 16 vCPUs (AMD EPYC), summing to 2.6 min.", "r²SCAN relaxation (8 atoms, 384 k-points, spin-polarised, 5 steps): 7 s on 16 vCPUs (AMD EPYC).", "r²SCAN single point with band energies (8 atoms, 968 k-points, bands at 214 k-points, spin-polarised): 15 s on 16 vCPUs (AMD EPYC).", "Together these used 63 vCPU-minutes."]}}